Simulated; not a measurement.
{"formula": "Mn2Fe4GeSi", "space_group": "R-3m", "property": "magnetic moments under pressure", "method": {"name": "r²SCAN, from cells of slightly less and more volume with the shape and atoms relaxed, at 0 K", "program": "dft", "known_error": "In our tests of r²SCAN on three strongly magnetic metals, the net moment's fall with pressure was within 12% of the measured one in two of them, but three times too small in YFe₂, and in 29 crystals whose d ln m/d ln V was 1 or more, another meta-GGA found no magnetic order in half, and typically differed by a factor of two in the rest."}, "notes": ["The remaining notes are on the crystal's structure and ground state.", "r²SCAN puts the magnetic metals Cr, Fe and Co too low in energy beside many of their compounds, so one that has been made can seem unstable, most of all where that element is among its competing phases.", "A non-collinear magnetic order, of which none was calculated, may be lower.", "r²SCAN can give a metal moments that are too large, or that the real one lacks, and can choose the wrong order."], "caution": "The crystal's structure or ground state is in some doubt; see the notes after the results.", "values": {"log_moment_slope_with_log_volume": 1.69, "hydrostatic_bulk_modulus_GPa": 139}, "structure": {"cell": {"a": 4.038, "c": 19.811}, "sites": [["Mn", "6c", 0, 0, 0.2471], ["Fe", "6c", 0, 0, 0.1254], ["Fe", "6c", 0, 0, 0.3763], ["Ge", "3a", 0, 0, 0], ["Si", "3b", 0, 0, 0.5]], "relaxed_in": "r²SCAN", "starting_structure": "a calculated one from the Materials Project"}, "ground_state": {"method": "r²SCAN", "program": "dft", "energy_above_hull_meV_per_atom": 110, "magnetic_order": "antiferromagnetic"}, "notes_on_the_results": {"notes": ["With 2% less and more volume (steps of 0.02 in ln V), and the shape and atoms relaxed, in the same magnetic order, the pressure changes by +2.95 and −2.62 GPa, which is a bulk modulus of 139 GPa. Each 1% of volume changes a by 0.33% and c by 0.34%.", "The integral of the spin density's size, which is 1.85 μB per atom, changes by −3.42% when squeezed and by +3.33% when stretched, so d ln m/d ln V is 1.69.", "The remaining notes are on the crystal's structure and ground state.", "In its magnetic order, a distortion strains the crystal by up to 1.2% and shifts atoms by up to 0.06 Å, which is averaged out in the structure that is given."]}, "run_times": {"this_property": ["r²SCAN relaxation in a fixed cell, 7 runs (16 atoms, 432 k-points, spin-polarised): from 42 s (1 step) to 2.3 min (4 steps) on 16 vCPUs (Intel Xeon), summing to 9.2 min."]}}